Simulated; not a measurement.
{"formula": "BiMn3(BO3)4", "space_group": "C2", "property": "band gap and magnetic moments under pressure", "method": {"name": "r²SCAN+U (U = 1.7 eV on Mn), from cells of slightly less and more volume with the shape and atoms relaxed, at 0 K", "program": "dft", "known_error": "In our tests of r²SCAN on nine mostly stiff crystals without moments, the gap's dE/d ln V was on average 1.0 eV from the measured one and its dE/dP 7 meV per GPa, though a soft crystal's error per GPa can be many times that, and those tests say nothing of a magnet's slopes."}, "notes": ["The slopes leave out spin–orbit coupling, which can change them.", "The remaining notes are on the crystal's structure and ground state.", "In our tests on oxides, the gap in r²SCAN with a U missed measured ones by 0.5 eV on average, and was about as often too wide as too narrow.", "r²SCAN+U can choose the wrong magnetic order, or give one to a crystal that really has none.", "With a U, an order of the d orbitals can distort a crystal far more than it really does."], "caution": "Some of these results are doubtful; see the notes after them.", "values": {"gap_slope_with_pressure_meV_per_GPa": -3.5, "gap_slope_with_log_volume_eV": 0.46, "least_direct_gap_slope_with_log_volume_eV": 1.21, "log_moment_slope_with_log_volume": 0.23, "hydrostatic_bulk_modulus_GPa": 133}, "structure": {"cell": {"a": 7.41, "b": 9.269, "c": 6.497, "beta": 113.15}, "sites": [["Bi", "2a", 0, 0, 0], ["Mn", "2a", 0, 0.4293, 0], ["Mn", "4c", 0.2195, 0.7622, 0.541], ["B", "2b", 0, 0.043, 0.5], ["B", "2b", 0, 0.4779, 0.5], ["B", "4c", 0.2174, 0.7169, 0.0546], ["O", "2b", 0, 0.6291, 0.5], ["O", "2b", 0, 0.8941, 0.5], ["O", "4c", 0.0871, 0.4104, 0.3761], ["O", "4c", 0.092, 0.1101, 0.381], ["O", "4c", 0.161, 0.7973, 0.195], ["O", "4c", 0.1959, 0.2787, 0.0762], ["O", "4c", 0.2, 0.5683, 0.038]], "relaxed_in": "r²SCAN+U (U = 1.7 eV on Mn)", "starting_structure": "a calculated one from the Alexandria database"}, "ground_state": {"method": "r²SCAN+U", "program": "dft", "energy_above_hull_meV_per_atom": 24, "band_gap_eV": 1.35, "band_gap_with_spin_orbit_eV": 1.34, "magnetic_order": "ferrimagnetic", "kind_of_order_is_decided_in_this_method": false}, "notes_on_the_results": {"notes": ["With 2% less and more volume (steps of 0.02 in ln V), and the shape and atoms relaxed, in the same magnetic order, the pressure changes by +2.84 and −2.48 GPa, which is a bulk modulus of 133 GPa. Each 1% of volume changes a by 0.23%, b by 0.12% and c by 0.47%, and the angles too.", "The r²SCAN+U gap changes by −10 meV when squeezed and by +9 meV when stretched, so dE/d ln V is 0.46 eV and dE/dP is −3.5 meV per GPa.", "The least direct gap changes by −25 meV when squeezed and by +24 meV when stretched, so its dE/d ln V is 1.21 eV and its dE/dP is −9.1 meV per GPa.", "The integral of the spin density's size, which is 0.63 μB per atom, changes by −0.47% when squeezed and by +0.47% when stretched, so d ln m/d ln V is 0.23. The net moment doesn't change.", "A slope of under 1 eV in the volume is within the method's error, so even its sign is unsure.", "The remaining notes are on the crystal's structure and ground state.", "The crystal's relaxation began in space group R32 with 20 atoms in the primitive cell, and didn't keep that symmetry.", "The magnetic order is undecided, since most of the net moment is that of Mn spins, alone or in chains or layers, on which the other spins' couplings largely cancel, and no order was obtained that differs only in that these alternate.", "Against the structure on which the magnetic orders were first compared, the lowest one's relaxation strains the crystal by up to 6.3% and shifts atoms by up to 0.14 Å."]}, "run_times": {"this_property": ["r²SCAN+U relaxation in a fixed cell, 9 runs (40 atoms, 100 k-points, spin-polarised): from 3.4 min (4 steps) to 6.7 min (7 steps) on 16 vCPUs (AMD EPYC), summing to 46 min.", "r²SCAN+U single point, 3 runs (20 atoms, spin-polarised): from 27 s (240 k-points) to 42 s (216 k-points) on 16 vCPUs (AMD EPYC), summing to 1.8 min.", "r²SCAN+U single point with band energies, 3 runs (20 atoms, spin-polarised): from 34 s (216 k-points, bands at 100 k-points) to 62 s (240 k-points, bands at 79 k-points) on 16 vCPUs (AMD EPYC), summing to 2.6 min.", "Together these used 13 vCPU-hours."]}}